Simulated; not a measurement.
{"step": "SiF2CH3* → CH3* + SiF2*", "face": "NiSi(111)", "about": "Part of a network of reactions for the thermal atomic layer deposition of NiSi on itself. The slab was cut from the crystal at rev-vdW-DF2's lattice (a = 5.156, b = 3.364, c = 5.600 Å), and is 8.2 Å thick, with its lowest 57% of atoms held and Ni and Si outermost. In rev-vdW-DF2 it had the lowest surface energy, by only 1 to 3%, of 39 endings of 9 low-index faces that aren't polar, each in its smallest cell, at chemical potentials midway between those of the film's equilibria with its two neighbouring solids. In rev-vdW-DF2's tests of this slab with Cl, CO and an adatom, a finer k-mesh than the energies' moved an energy of adsorption by up to 0.01 eV (0.8%), a wider cell (where the site was the same) by 0.009 eV (0.7%), and more held layers by 0.03 eV (2.3%), where the percentages are of those energies' mean size.", "method": "Plane-wave PAW DFT in our DFT code. rev-vdW-DF2 made the structures and vibrations, from starts that learned potentials proposed, and r²SCAN+rVV10, optB88-vdW and RPBE are single points on those structures. optB88-vdW is close kin to rev-vdW-DF2, so their agreement shows little, and RPBE has no dispersion, so it binds large fragments too weakly. A star marks what is adsorbed. Each fragment is alone in its cell on a clean face, where a film that grows is crowded and rough. Energies are electronic, with no zero-point energy unless they say so. The slab is Ni42Si48, with its lowest 51 atoms held, in a cell of 1.16 nm² by 25 Å, with a dipole correction. Its k-mesh is 2×2 shifted for structures and 3×3 shifted for energies, which are extrapolated from a Gaussian smearing of 0.2 eV. Each energy had a search for lower electronic states. rev-vdW-DF2's also tested for a magnet, and the other methods have spin only where it found one. Wavenumbers are with the slab held still, so by the reduced mass the stretch of a bond to one of its atoms is too low, by up to about half where that atom is much the lighter. Reactants and products are each at their lowest found, and apart, from runs that aren't among those timed here. Atoms count as bonded within 1.22 times the sum of their covalent radii plus 0.1 Å, and hollows of different stacking aren't told apart.", "search": "The learned potential PET-MAD began 18 scans and 40 guesses with the bonds half made, and refined the lowest, which it also tried at 24 other places. Another learned potential climbed from 32 copies of the lowest tops. DFT tried 2 of the lowest paths, and a lower one may exist. Moves between sites and conformers are taken to be faster than the step. One calculator jumped between all these structures, which is the likely cause of any warning on its trajectory's energy.", "known_errors": ["Against 15 barriers of small molecules on Ru, Rh, Ir and NiAl, derived from measurements (three are those of functionals that match molecular beams, one of them RPBE), the mean absolute error was 0.41 eV (46% of the mean size) in rev-vdW-DF2, 0.50 (55%) in r²SCAN+rVV10, 0.35 (39%) in optB88-vdW and 0.16 (18%) in RPBE. On average rev-vdW-DF2 put the 7 from the gas 0.56 eV (77%) too low, the 5 splittings on the surface 0.29 eV (31%) too low and the 3 recombinations 0.28 eV (22%) too high. In rev-vdW-DF2, 29 differences between them of over 0.2 eV (0.87 on average) were 58% off, and 86% had the right sign. So rev-vdW-DF2 missed our pass mark (0.2 eV and 25%, with differences under 50% off and 85% right in sign). RPBE met it. Trends between faces are barely tested. No measured case had a halogen, a precursor or a large ligand, or was on Mo or a silicide.", "A random 162 steps were searched again on PET-MAD alone, about three times as hard and from another seed. In rev-vdW-DF2 its top was over 0.1 eV lower (about 14% of a typical barrier) in 24, and that much higher in 11. Only 10 of the lower ones were converged saddles that lead to the products, and those were at most 0.5 eV lower.", "As a test of the program alone, VASP made r²SCAN+rVV10 single points on the same structures for 1099 steps of smaller fragments without spin. Its barriers differed from our DFT code's by a mean 0.004 eV (0.6% of their mean size), and by at most 0.03."], "outcome": "The top is a saddle that was converged on DFT's forces, with a negative curvature along its mode. DFT relaxations from its two sides gave the structures before and after it. Those could stop at 0.05 eV/Å, so either may be a shelf and no true minimum.", "top_above_the_reactants_eV": {"rev-vdW-DF2": 0.89, "r²SCAN+rVV10": 0.83, "optB88-vdW": 1.01, "RPBE": 1.07, "range": "0.24 eV, 25% of their mean size (0.18 eV without RPBE)"}, "reaction_energy_eV": {"rev-vdW-DF2": -0.38, "r²SCAN+rVV10": -0.47, "optB88-vdW": -0.33, "RPBE": -0.32, "range": "0.15 eV, 40% of their mean size (0.14 eV without RPBE)", "signs": "agree"}, "rates": {"about": "By transition-state theory, at kT/h over the highest in free energy of the top and the two sides, with no tunnelling, diffusion or count of equivalent paths. Where two fragments meet, a constant is per site, and is to be multiplied by both coverages. The adsorbate's atoms vibrate harmonically on a rigid slab, with imaginary modes and those under 50 cm⁻¹ raised to that, which understates the entropy of what is loosely bound.", "°C": [200, 300, 400], "forward": {"rev-vdW-DF2_zero_point_change_to_the_top_eV": -0.05, "rev-vdW-DF2_prefactor_over_the_top_at_300_°C_per_s": "3.0e+12", "log10_rate_constant_per_s": {"rev-vdW-DF2": [3.5, 5.1, 6.2], "r²SCAN+rVV10": [4.2, 5.7, 6.7], "optB88-vdW": [2.2, 4.0, 5.3], "RPBE": [1.6, 3.5, 4.9], "range": [2.6, 2.2, 1.8], "range_without_RPBE": [2.0, 1.7, 1.4]}}, "backward": {"rev-vdW-DF2_zero_point_change_to_the_top_eV": -0.03, "rev-vdW-DF2_prefactor_over_the_top_at_300_°C_per_s": "4.5e+12", "log10_rate_constant_per_s": {"rev-vdW-DF2": [-0.6, 1.8, 3.4], "r²SCAN+rVV10": [-0.9, 1.5, 3.2], "optB88-vdW": [-1.4, 1.1, 2.8], "RPBE": [-1.8, 0.7, 2.5], "range": [1.2, 1.1, 0.9], "range_without_RPBE": [0.8, 0.7, 0.6]}}}, "in_rev-vdW-DF2": {"apart": {"SiF2CH3*": "Si to 1 Si", "CH3*": "C to 1 Si", "SiF2*": "Si to 2 Si"}, "along_the_path": {"before": {"eV_against_the_top_on_the_structures_mesh": -0.56, "parting_C1–Si5_Å": 1.87, "bonded": "Si to 1 Ni"}, "top": {"eV_against_the_top_on_the_structures_mesh": 0.0, "parting_C1–Si5_Å": 2.07, "bonded": "C to 1 Si; Si to 1 Ni and 1 Si"}, "after": {"eV_against_the_top_on_the_structures_mesh": -0.85, "parting_C1–Si5_Å": 3.84, "bonded": "C to 1 Si; Si to 1 Ni and 1 Si"}}, "at_the_top": {"bonds_to_the_slab_Å": {"C1–Si(s)": [2.25], "Si5–Ni(s)": [2.19], "Si5–Si(s)": [2.57]}, "own_bonds_Å": {"C1–H2": 1.11, "C1–H3": 1.1, "C1–H4": 1.1, "C1–Si5": 2.07, "Si5–F6": 1.61, "Si5–F7": 1.61}, "bader_charge_e": -0.13, "bader_charges_e": {"C1": -0.82, "H2": 0.07, "H3": 0.07, "H4": 0.08, "Si5": 2.18, "F6": -0.86, "F7": -0.85}, "work_function_eV": {"clean": 4.92, "with_it": 4.9}, "d_band_centre_of_the_bonded_atoms_when_clean_eV": -2.02, "largest_move_of_a_slab_atom_Å": 0.1, "wavenumbers_cm-1": "143i 124i 40 85 111 157 185 248 313 383 406 600 685 811 851 1210 1354 1364 2887 2949 3026", "structure_Å": "C1 0.00 0.00 2.11; H2 -0.33 0.92 1.59; H3 -0.94 -0.42 2.51; H4 0.66 0.38 2.91; Si5 0.97 -1.82 1.93; F6 2.30 -1.48 2.77; F7 0.05 -2.61 3.00; Si(s) 0.62 -0.21 -0.04; Ni(s) 1.22 -2.48 -0.15"}}, "doubts": ["Some of these results are doubtful; see the notes after them."], "notes_on_the_results": {"doubts": ["The top has a second imaginary mode, of 124i cm⁻¹, so a lower structure may lie near."]}, "run_times": ["a search for a fragment's poses with the learned potential PET-MAD (97 atoms): 688 s on 16 vCPUs (AMD EPYC).", "a search for a step's saddles with the learned potential PET-MAD (97 atoms): 2,118 s on 16 vCPUs (AMD EPYC).", "rev-vdW-DF2 search for a saddle and its ends in our DFT code, with the learned potential PET-MAD choosing the steps, 2 runs (97 atoms): 116 to 1,014 s each on 16 vCPUs (AMD EPYC).", "rev-vdW-DF2 relaxation of a slab in our DFT code (90 atoms): 40 s on 16 vCPUs (AMD EPYC).", "rev-vdW-DF2 single point on a slab in our DFT code, with a search for lower electronic states, 3 runs (90 to 97 atoms): 27 to 436 s each on 16 vCPUs (AMD EPYC).", "r²SCAN+rVV10 single point on a slab in our DFT code, with a search for lower electronic states, 2 runs (90 to 97 atoms): 126 to 233 s each on 16 vCPUs (AMD EPYC).", "optB88-vdW single point on a slab in our DFT code, with a search for lower electronic states, 2 runs (90 to 97 atoms): 44 to 86 s each on 16 vCPUs (AMD EPYC).", "RPBE single point on a slab in our DFT code, with a search for lower electronic states, 2 runs (90 to 97 atoms): 29 to 61 s each on 16 vCPUs (AMD EPYC).", "searches for saddles and their ends with a learned potential, and not DFT (97 atoms): 26 s on one shared H100.", "rev-vdW-DF2 force constants of an adsorbate by finite differences in our DFT code, 2 runs (97 atoms): 343 to 534 s each on 16 vCPUs (AMD EPYC)."]}